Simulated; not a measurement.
{"formula": "AlNb3(AsO4)6", "space_group": "R3", "property": "piezoelectric response", "method": {"name": "r²SCAN, from the Berry phases and stresses of strained cells, the Born charges and the vibrations at Γ, at 0 K", "program": "dft", "known_error": "In our tests of r²SCAN on three crystals like wurtzite, d₃₃ was 2 to 20% from the measured one, and a soft crystal's coefficients, or those whose electrons' and atoms' parts largely cancel, can be much further off."}, "notes": ["The coefficients are the independent ones of one domain, in Voigt's notation, with x along a and y in the plane of a and b. e is for a held strain, and d for a free crystal. Both change sign in the inverted crystal.", "The remaining notes are on the crystal's structure and ground state.", "In a wide-gap oxide of Ti, V, Nb, Ta, Mo or W, the gap in r²SCAN is typically 0 to 15% below the measured edge of absorption, by our tests."], "caution": "Some of these results are doubtful; see the notes after them.", "values": {"largest_longitudinal_e_C_per_m2": 0.08, "largest_longitudinal_d_pC_per_N": 1.1, "largest_shear_d_pC_per_N": 2.8, "size_of_hydrostatic_d_pC_per_N": 1.6, "largest_longitudinal_g_mV_m_per_N": 10.5, "largest_thickness_coupling_k2_percent": 0.1, "largest_shear_thickness_coupling_k2_percent": 0.2, "largest_clamped_film_e31f_C_per_m2": 0.15, "largest_harvesting_figure_GPa": 0.21, "e_C_per_m2": {"e11": 0.02, "e14": -0.06, "e15": 0.09, "e22": 0.06, "e31": -0.06, "e33": -0.06}, "d_pC_per_N": {"d11": 0.0, "d14": -2.0, "d15": 2.5, "d22": 0.6, "d31": -0.4, "d33": -0.8}, "elastic_constants_GPa": {"C11": 94.4, "C12": 5.1, "C13": 24.8, "C33": 53.5, "C44": 31.5, "C14": -4.1, "C15": 1.6}}, "structure": {"cell": {"a": 8.75, "c": 23.016}, "sites": [["Al", "3a", 0, 0, 0.0011], ["Nb", "3a", 0, 0, 0.2171], ["Nb", "3a", 0, 0, 0.4968], ["Nb", "3a", 0, 0, 0.7113], ["As", "9b", 0.0091, 0.735, 0.1013], ["As", "9b", 0.0161, 0.2951, 0.6078], ["O", "9b", 0.0208, 0.1943, 0.5457], ["O", "9b", 0.0692, 0.8537, 0.7556], ["O", "9b", 0.0882, 0.8837, 0.0491], ["O", "9b", 0.1579, 0.4773, 0.9317], ["O", "9b", 0.1548, 0.6665, 0.1128], ["O", "9b", 0.1608, 0.6834, 0.8323], ["O", "9b", 0.196, 0.4608, 0.3264], ["O", "9b", 0.2035, 0.0834, 0.9541]], "relaxed_in": "r²SCAN", "starting_structure": "a guess, made by putting other elements into another crystal's structure, and relaxing or resizing it with learned potentials"}, "ground_state": {"method": "r²SCAN", "program": "dft", "energy_above_hull_meV_per_atom": 0, "magnetic_order": "none"}, "notes_on_the_results": {"notes": ["The longitudinal e is largest in size along (x, y, z) = (−0.08, 0.94, 0.32), at +0.08 C/m². Of that, +0.01 comes from the electrons with the atoms held, and +0.07 from the atoms' shifts, to which the vibration at 815 cm⁻¹ (89% O and 11% As, by kinetic energy) gives +0.06.", "A plate's most nearly longitudinal thickness vibration has a coupling k² of up to 0.1%, with the plate's normal along c. Along it, the static permittivity with the cell held is 12.3, and the stiffness against stretching is 53 GPa. A shear thickness vibration's k² is up to 0.2%, with the normal along (x, y, z) = (0.79, 0.60, 0.15). Its motion is along (x, y, z) = (−0.06, −0.04, 1.00), with an e of 0.09 C/m² in size and a stiffness at zero field of 31.7 GPa. The static permittivity along that normal is 12.0.", "In a film that its substrate holds in the plane, the transverse coefficient e₃₁,f, which is the charge on its faces for a stretch in the plane, is up to 0.15 C/m² in size, with the film's normal along (x, y, z) = (0.15, 0.80, 0.58). With that normal, e₃₁,f is −0.15 C/m² for a stretch along (x, y, z) = (0.72, 0.32, −0.62), against −0.03 for one across that. Of the −0.15, −0.02 comes from the electrons with the atoms held, and −0.13 from the atoms' shifts, to which the vibration at 300 cm⁻¹ (83% O and 12% As, by kinetic energy) gives −0.10. The harvesting figure e₃₁,f²/ε is up to 0.21 GPa, with the normal along (x, y, z) = (0.15, 0.80, 0.58), where the film's relative permittivity is 12.1.", "In size, the largest longitudinal d is 1.1 pC/N, along (x, y, z) = (0.00, 0.91, 0.41). The largest voltage coefficient g of a plate with electrodes on its faces, which is d over the free crystal's permittivity, both along its normal, is 10.5 mV m/N, along (x, y, z) = (0.00, 0.91, 0.41). The largest shear coefficient of any cut is 2.8 pC/N in size, with the field along (x, y, z) = (0.44, 0.89, −0.08), and the shear in a plane that contains the field. The hydrostatic coefficient, which is the polarisation that an equal pressure on all sides gives, is 1.6 pC/N in size. For a field along the polar axis, in whichever sense gives the larger result, the least of the three principal strain coefficients is 0.4 pC/N. That is no further from zero than its error of 0.8 pC/N, so its sign isn't settled.", "No total e here reaches 0.1 C/m², and two programs' values can differ by 0.02 C/m², so e and the figures that follow from it are rough."]}, "run_times": {"this_property": ["r²SCAN DFPT Γ-point phonons, permittivity and Born charges with their ground state (34 atoms, 25 k-points, further k-points of its own for the field's response): 65 s on 16 vCPUs (AMD EPYC).", "r²SCAN single point with Berry-phase polarisation (34 atoms, 3×3×3 k-mesh): 35 s on 4 vCPUs (Intel Xeon).", "r²SCAN single point with Berry-phase polarisation, 4 runs (34 atoms, 3×3×3 k-mesh): 10 to 33 s each on 16 vCPUs, summing to 1.7 min.", "Together these used 47 vCPU-minutes."]}}